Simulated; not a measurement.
{"subject": "Diffusion of V along the Σ3 (112)[1-10] symmetric tilt boundary of Cu (fcc)", "series": ["Solutes and the host's own atoms diffusing along the Σ3 (112)[1-10] symmetric tilt boundary of Cu (fcc), in which the moving element changes", "Diffusion of V along grain boundaries of Cu (fcc), in which the boundary changes", "Diffusion of V along the Σ3 (112)[1-10] symmetric tilt boundary of metals, in which the host changes"], "method": "Plane-wave PAW r²SCAN, at a cutoff of 450 eV, with no spin–orbit coupling, zero-point energy, tunnelling or entropy. The periodic cell has 232 sites and one defect, 8.0 Å from its images. Its size is fixed, as are the atoms at its second boundary, 21.3 Å away. The perfect crystal's cell has 108 sites, and meshes that are about as dense. A learned potential proposed the defect's forms and the hops between them, some of several atoms at once, within about 4.5 Å of the boundary. An optimiser of ours then relaxed on r²SCAN's forces the forms that might be lowest, and the forms and saddles of the lowest routes, aiming at 0.03 eV/Å, on 6 k-points and with a Gaussian smearing of 0.25 eV. It passed by those of the host's hops that the potential, corrected by the case's DFT results, put about 0.3 eV or more under their route's top. For some lesser hop it found only a path that stays under the route's top, and no saddle. Hops in which atoms pass from site to site in a ring round the cell were left out. Each relaxed hop was traced from end to end, in steps that move no atom by more than about 1 Å, so a short one may have no points but its ends and its top. No frequencies were calculated. Each energy is a single point on 21 k-points, with a search for lower electronic states, extrapolated from a smearing of 0.15 eV. There the program solves a few k-points and interpolates to the rest, and the search's trials take a coarser mesh. The other methods are such single points on r²SCAN's deciding structures, on 21 k-points, scaled to their own volume of Cu: PBEsol (360 eV, lengths × 0.9964) and RPBE (360 eV, lengths × 1.0269). Lengths, charges and moments are r²SCAN's. A route is a chain of hops that carries V on without end, at least partly along the named direction, and its migration barrier is its highest point over that defect's lowest form. A guest and its vacancy or extra atom travel together, within about half the cell's width, so routes on which they part are left out. Each activation energy counts from the lowest state in its own cell, so where the boundary binds the mover it can have a higher one than the crystal and still carry more. An activation energy adds the cost of forming that defect from the lowest state of V in the same cell, with the host's atoms taken from or given to the perfect crystal.", "known_errors": "In random cases without a gap, a second search, twice as hard and on another potential, changed the easiest direction's value by 0.03 eV on average (2% of the mean value), and by over 0.1 eV in 4 of 32, and the other direction's by 0.02 eV on average (1% of the mean value), and by over 0.1 eV in 3 of 32. In tests, mostly of metals' grain boundaries, a new search in a cell of about twice the area changed the easiest direction's value by 0.15 eV on average (8% of the mean value), and by over 0.1 eV in 7 of 12, and the other direction's by 0.13 eV on average (6% of the mean value), and by over 0.1 eV in 3 of 11. One ordered boundary or interface at 0 K isn't a real one, which is more disordered and has many routes.", "lab_check": "This sort missed its lab check, of activation energies in metals. Differences between guests in one metal were off by 0.41 eV, or 148% of their measured size. Differences between metals' self-diffusion were off by 0.50 eV, or 54% of their measured size. Most guests' measurements are of the triple product, which includes segregation, and were compared with the route's top over the guest in the perfect crystal. The median of three of our higher-energy boundaries stood for a polycrystal. Each was taken in its easiest direction, though a real polycrystal needs the harder ones too.", "clean_boundary": {"method": "r²SCAN", "crystal": "fcc", "sigma": 3, "disorientation_deg": 60.0, "energy_J_m2": 0.657, "excess_volume_A": 0.1, "work_of_separation_J_m2": 2.94, "roomiest_hole_radius_A": 1.91, "roomiest_hole_radius_in_the_bulk_A": 1.79, "repeat_in_coincidence_cells": 1, "found_by": "A search of 1,000 trials on interatomic potentials, ranked by the learned PET-MAD, varied the grains' slide, the boundary's number of atoms and its repeat, at the crystal's composition. r²SCAN relaxed the lowest candidates, and this is the lowest of those that ended soundly, or the simplest that ties with it."}, "doubts": ["Some of these results are doubtful; see the notes after them."], "in_the_perfect_crystal": [{"defect": "V on a site", "searched": {"PET-MAD": {"starts": 5, "forms": 1}, "r²SCAN": {"forms": 1}}, "forms": [{"form": "A", "V": {"neighbours_A": {"Cu": [2.56, 2.56, 2.56, 2.56, 2.56, 2.56, 2.56, 2.56, 2.56, 2.56, 2.56, 2.56]}, "next_atom_beyond_those_A": 3.57, "Voronoi_volume_A3": 11.9, "from_the_nearest_Cu_site_A": 0.0, "Bader_charge_e": 1.01, "moment_muB": 2.01}, "over_the_lowest_form_eV": {"r²SCAN": 0.0}}], "lowest_form_over_the_lowest_state_of_V_here_eV": {"r²SCAN": 0.0, "PBEsol": 0.0, "RPBE": 0.0}}, {"defect": "V in place of Cu, with one Cu vacancy", "searched": {"PET-MAD": {"starts": 20, "forms": 4, "paths": 25}, "r²SCAN": {"forms": 8, "paths": 3, "further_tops_looked_at": 4}}, "forms": [{"form": "A", "V": {"neighbours_A": {"Cu": [2.56, 2.56, 2.56, 2.56, 2.56, 2.56, 2.56, 2.57, 2.57, 2.57, 2.57, 2.57]}, "next_atom_beyond_those_A": 3.56, "Voronoi_volume_A3": 11.9, "from_the_nearest_Cu_site_A": 0.01, "Bader_charge_e": 1.01, "moment_muB": 2.01}, "emptiest_Cu_site_before_it_was_emptied": {"neighbours_A": {"Cu": [2.53, 2.53, 2.53, 2.53, 2.53, 2.53, 2.53, 2.53, 2.53, 2.53, 2.53, 2.53]}, "next_atom_beyond_those_A": 3.58, "Voronoi_volume_A3": 11.4}, "nearest_atom_to_that_site_now_A": 2.49, "V_to_that_A": 6.69, "over_the_lowest_form_eV": {"r²SCAN": 0.0}}, {"form": "B", "V": {"neighbours_A": {"Cu": [2.55, 2.56, 2.56, 2.56, 2.56, 2.56, 2.57, 2.57, 2.57, 2.57, 2.58, 2.59]}, "next_atom_beyond_those_A": 3.55, "Voronoi_volume_A3": 11.9, "from_the_nearest_Cu_site_A": 0.02, "Bader_charge_e": 1.01, "moment_muB": 2.02}, "emptiest_Cu_site_before_it_was_emptied": {"neighbours_A": {"Cu": [2.53, 2.53, 2.53, 2.53, 2.53, 2.53, 2.53, 2.53, 2.53, 2.53, 2.53, 2.53]}, "next_atom_beyond_those_A": 3.58, "Voronoi_volume_A3": 11.4}, "nearest_atom_to_that_site_now_A": 2.45, "V_to_that_A": 5.04, "over_the_lowest_form_eV": {"r²SCAN": 0.03}}, {"form": "C", "V": {"neighbours_A": {"Cu": [2.52, 2.52, 2.52, 2.52, 2.56, 2.56, 2.61, 2.61, 2.61, 2.61, 2.64]}, "next_atom_beyond_those_A": 3.42, "Voronoi_volume_A3": 13.1, "from_the_nearest_Cu_site_A": 0.14, "Bader_charge_e": 1.01, "moment_muB": 2.14}, "emptiest_Cu_site_before_it_was_emptied": {"neighbours_A": {"Cu": [2.53, 2.53, 2.53, 2.53, 2.53, 2.53, 2.53, 2.53, 2.53, 2.53, 2.53, 2.53]}, "next_atom_beyond_those_A": 3.58, "Voronoi_volume_A3": 11.4}, "nearest_atom_to_that_site_now_A": 2.39, "V_to_that_A": 2.39, "over_the_lowest_form_eV": {"r²SCAN": 0.03}}, {"form": "D", "V": {"neighbours_A": {"Cu": [2.55, 2.55, 2.55, 2.55, 2.56, 2.56, 2.56, 2.56, 2.56, 2.56, 2.56, 2.56]}, "next_atom_beyond_those_A": 3.56, "Voronoi_volume_A3": 11.8, "from_the_nearest_Cu_site_A": 0.0, "Bader_charge_e": 1.01, "moment_muB": 2.01}, "emptiest_Cu_site_before_it_was_emptied": {"neighbours_A": {"Cu": [2.53, 2.53, 2.53, 2.53, 2.53, 2.53, 2.53, 2.53, 2.53, 2.53, 2.53, 2.53]}, "next_atom_beyond_those_A": 3.58, "Voronoi_volume_A3": 11.4}, "nearest_atom_to_that_site_now_A": 2.49, "V_to_that_A": 3.58, "over_the_lowest_form_eV": {"r²SCAN": 0.05}}], "lowest_form_over_the_lowest_state_of_V_here_eV": {"r²SCAN": 1.14, "PBEsol": 1.24, "RPBE": 0.99}, "main_hops": [{"hop": 1, "between_forms": ["C", "C"], "atoms_that_move_A": [["V", 2.26]], "V_at_the_top": {"neighbours_A": {"Cu": [2.4, 2.4, 2.4, 2.4, 2.75, 2.75, 2.75, 2.75]}, "next_atom_beyond_those_A": 3.28, "Voronoi_volume_A3": 14.9, "Bader_charge_e": 1.05, "moment_muB": 2.29}, "top_over_its_two_ends_eV": {"r²SCAN": [0.59, 0.59]}, "top_over_the_lowest_form_eV": {"r²SCAN": 0.62}}, {"hop": 2, "between_forms": ["D", "C"], "atoms_that_move_A": [["Cu", 2.43]], "Cu_at_the_top": {"neighbours_A": {"Cu": [2.33, 2.33, 2.35, 2.35, 2.68, 2.73, 2.75], "V": [2.71]}, "next_atom_beyond_those_A": 3.27, "Voronoi_volume_A3": 14.4, "Bader_charge_e": 0.01, "moment_muB": 0.03}, "top_over_its_two_ends_eV": {"r²SCAN": [0.71, 0.73]}, "top_over_the_lowest_form_eV": {"r²SCAN": 0.76}}], "lowest_route_in_any_direction": {"hops_in_a_repeat": 5, "repeat_A": 2.53, "highest_hop": 2, "migration_barrier_eV": {"r²SCAN": 0.76, "PBEsol": 0.79, "RPBE": 0.67}}}, {"defect": "V as an interstitial, or on a site beside an interstitial Cu atom", "not_calculated": "The learned potential put this defect's forms, and any routes that it found, over 1 eV above another's."}], "at_the_boundary": [{"defect": "V on a site", "searched": {"PET-MAD": {"starts": 28, "forms": 12}, "r²SCAN": {"forms": 6}}, "forms": [{"form": "A", "V": {"height_A": 0.91, "neighbours_A": {"Cu": [2.5, 2.53, 2.53, 2.57, 2.57, 2.59, 2.59, 2.63, 2.78, 2.78, 2.87, 2.87, 3.0]}, "next_atom_beyond_those_A": 3.44, "Voronoi_volume_A3": 13.0, "from_the_nearest_Cu_site_A": 0.08, "Bader_charge_e": 1.03, "moment_muB": 2.27}, "over_the_lowest_form_eV": {"r²SCAN": 0.0}}, {"form": "B", "V": {"height_A": 1.54, "neighbours_A": {"Cu": [2.54, 2.54, 2.56, 2.56, 2.61, 2.61, 2.64, 2.64, 2.67, 2.67, 2.67, 2.76, 2.76]}, "next_atom_beyond_those_A": 3.57, "Voronoi_volume_A3": 12.5, "from_the_nearest_Cu_site_A": 0.02, "Bader_charge_e": 1.01, "moment_muB": 2.21}, "over_the_lowest_form_eV": {"r²SCAN": 0.01}}, {"form": "C", "V": {"height_A": 3.82, "neighbours_A": {"Cu": [2.49, 2.53, 2.53, 2.56, 2.56, 2.6, 2.6, 2.62, 2.62, 2.62, 2.65, 2.65]}, "next_atom_beyond_those_A": 3.41, "Voronoi_volume_A3": 12.2, "from_the_nearest_Cu_site_A": 0.05, "Bader_charge_e": 1.01, "moment_muB": 2.11}, "over_the_lowest_form_eV": {"r²SCAN": 0.08}}], "lowest_form_over_the_lowest_state_of_V_here_eV": {"r²SCAN": 0.0, "PBEsol": 0.0, "RPBE": 0.0}}, {"defect": "V in place of Cu, with one Cu vacancy", "searched": {"PET-MAD": {"starts": 272, "forms": 262, "paths": 411}, "r²SCAN": {"forms": 24, "paths": 12, "further_tops_looked_at": 9}}, "forms": [{"form": "A", "V": {"height_A": 3.17, "neighbours_A": {"Cu": [2.48, 2.49, 2.6, 2.63, 2.64, 2.68, 2.69, 2.7, 2.71, 2.71, 2.75, 2.78]}, "next_atom_beyond_those_A": 3.48, "Voronoi_volume_A3": 13.7, "from_the_nearest_Cu_site_A": 0.23, "Bader_charge_e": 1.02, "moment_muB": 2.34}, "emptiest_Cu_site_before_it_was_emptied": {"height_A": 2.96, "neighbours_A": {"Cu": [2.42, 2.42, 2.43, 2.43, 2.46, 2.46, 2.48, 2.5, 2.5, 2.53, 2.53]}, "next_atom_beyond_those_A": 3.19, "Voronoi_volume_A3": 11.0}, "nearest_atom_to_that_site_now_A": 2.24, "V_to_that_A": 2.24, "over_the_lowest_form_eV": {"r²SCAN": 0.0}}, {"form": "B", "V": {"height_A": 0.91, "neighbours_A": {"Cu": [2.53, 2.53, 2.56, 2.57, 2.59, 2.59, 2.61, 2.64, 2.77, 2.77, 2.82, 2.83, 3.0]}, "next_atom_beyond_those_A": 3.36, "Voronoi_volume_A3": 13.0, "from_the_nearest_Cu_site_A": 0.12, "Bader_charge_e": 1.03, "moment_muB": 2.29}, "emptiest_Cu_site_before_it_was_emptied": {"height_A": 0.92, "neighbours_A": {"Cu": [2.42, 2.42, 2.45, 2.45, 2.45, 2.45, 2.49, 2.49, 2.52, 2.53, 2.53, 2.93]}, "next_atom_beyond_those_A": 3.57, "Voronoi_volume_A3": 11.0}, "nearest_atom_to_that_site_now_A": 2.19, "V_to_that_A": 4.27, "over_the_lowest_form_eV": {"r²SCAN": 0.01}}, {"form": "C", "V": {"height_A": 3.19, "neighbours_A": {"Cu": [2.51, 2.52, 2.54, 2.57, 2.58, 2.58, 2.61, 2.69, 2.7, 2.72, 2.73, 2.82, 2.84]}, "next_atom_beyond_those_A": 3.46, "Voronoi_volume_A3": 12.6, "from_the_nearest_Cu_site_A": 0.07, "Bader_charge_e": 1.03, "moment_muB": 2.22}, "emptiest_Cu_site_before_it_was_emptied": {"height_A": 2.96, "neighbours_A": {"Cu": [2.42, 2.42, 2.43, 2.43, 2.46, 2.46, 2.48, 2.5, 2.5, 2.53, 2.53]}, "next_atom_beyond_those_A": 3.19, "Voronoi_volume_A3": 11.0}, "nearest_atom_to_that_site_now_A": 2.3, "V_to_that_A": 4.3, "over_the_lowest_form_eV": {"r²SCAN": 0.02}}, {"form": "D", "V": {"height_A": 0.16, "neighbours_A": {"Cu": [2.45, 2.49, 2.52, 2.52, 2.56, 2.57, 2.66, 2.67, 2.67, 2.7]}, "next_atom_beyond_those_A": 3.17, "Voronoi_volume_A3": 13.7, "from_the_nearest_Cu_site_A": 0.22, "Bader_charge_e": 1.02, "moment_muB": 2.25}, "emptiest_Cu_site_before_it_was_emptied": {"height_A": 0.14, "neighbours_A": {"Cu": [2.41, 2.44, 2.49, 2.49, 2.53, 2.53, 2.54, 2.54, 2.55, 2.55, 2.56]}, "next_atom_beyond_those_A": 3.46, "Voronoi_volume_A3": 11.7}, "nearest_atom_to_that_site_now_A": 2.16, "V_to_that_A": 2.31, "over_the_lowest_form_eV": {"r²SCAN": 0.33}}, {"form": "E", "V": {"height_A": 0.29, "neighbours_A": {"Cu": [2.39, 2.49, 2.5, 2.58, 2.59, 2.6, 2.67, 2.68, 2.68, 2.69]}, "next_atom_beyond_those_A": 3.33, "Voronoi_volume_A3": 14.0, "from_the_nearest_Cu_site_A": 0.41, "Bader_charge_e": 1.03, "moment_muB": 2.28}, "emptiest_Cu_site_before_it_was_emptied": {"height_A": 1.11, "neighbours_A": {"Cu": [2.45, 2.45, 2.47, 2.47, 2.48, 2.51, 2.51, 2.53, 2.53, 2.56, 2.56]}, "next_atom_beyond_those_A": 3.45, "Voronoi_volume_A3": 11.6}, "nearest_atom_to_that_site_now_A": 2.14, "V_to_that_A": 2.14, "over_the_lowest_form_eV": {"r²SCAN": 0.45}}, {"form": "F", "V": {"height_A": 0.17, "neighbours_A": {"Cu": [2.45, 2.52, 2.54, 2.55, 2.55, 2.56, 2.57, 2.57, 2.58, 2.59, 2.61]}, "next_atom_beyond_those_A": 3.37, "Voronoi_volume_A3": 12.3, "from_the_nearest_Cu_site_A": 0.07, "Bader_charge_e": 1.01, "moment_muB": 2.07}, "emptiest_Cu_site_before_it_was_emptied": {"height_A": 2.53, "neighbours_A": {"Cu": [2.41, 2.46, 2.48, 2.5, 2.5, 2.53, 2.53, 2.53, 2.53, 2.58, 2.58]}, "next_atom_beyond_those_A": 3.49, "Voronoi_volume_A3": 11.7}, "nearest_atom_to_that_site_now_A": 2.22, "V_to_that_A": 3.51, "over_the_lowest_form_eV": {"r²SCAN": 0.47}}, {"form": "G", "V": {"height_A": 1.04, "neighbours_A": {"Cu": [2.45, 2.47, 2.47, 2.55, 2.55, 2.57, 2.57, 2.64, 2.71, 2.71]}, "next_atom_beyond_those_A": 3.3, "Voronoi_volume_A3": 13.7, "from_the_nearest_Cu_site_A": 0.08, "Bader_charge_e": 1.0, "moment_muB": 2.26}, "emptiest_Cu_site_before_it_was_emptied": {"height_A": 0.14, "neighbours_A": {"Cu": [2.41, 2.44, 2.49, 2.49, 2.53, 2.53, 2.54, 2.54, 2.55, 2.55, 2.56]}, "next_atom_beyond_those_A": 3.46, "Voronoi_volume_A3": 11.7}, "nearest_atom_to_that_site_now_A": 2.03, "V_to_that_A": 2.51, "over_the_lowest_form_eV": {"r²SCAN": 0.5}}, {"form": "H", "V": {"height_A": 1.02, "neighbours_A": {"Cu": [2.49, 2.49, 2.52, 2.52, 2.55, 2.56, 2.57, 2.57, 2.62, 2.65]}, "next_atom_beyond_those_A": 3.39, "Voronoi_volume_A3": 13.6, "from_the_nearest_Cu_site_A": 0.28, "Bader_charge_e": 1.0, "moment_muB": 2.26}, "emptiest_Cu_site_before_it_was_emptied": {"height_A": 0.87, "neighbours_A": {"Cu": [2.44, 2.45, 2.45, 2.5, 2.5, 2.53, 2.53, 2.56, 2.71, 2.71, 2.79, 2.79]}, "next_atom_beyond_those_A": 3.19, "Voronoi_volume_A3": 12.0}, "nearest_atom_to_that_site_now_A": 2.33, "V_to_that_A": 2.33, "over_the_lowest_form_eV": {"r²SCAN": 0.52}}, {"form": "I", "V": {"height_A": 1.11, "neighbours_A": {"Cu": [2.5, 2.51, 2.51, 2.51, 2.52, 2.56, 2.56, 2.57, 2.57, 2.58, 2.59]}, "next_atom_beyond_those_A": 3.48, "Voronoi_volume_A3": 12.2, "from_the_nearest_Cu_site_A": 0.06, "Bader_charge_e": 0.99, "moment_muB": 2.12}, "emptiest_Cu_site_before_it_was_emptied": {"height_A": 0.87, "neighbours_A": {"Cu": [2.44, 2.45, 2.45, 2.5, 2.5, 2.53, 2.53, 2.56, 2.71, 2.71, 2.79, 2.79]}, "next_atom_beyond_those_A": 3.19, "Voronoi_volume_A3": 12.0}, "nearest_atom_to_that_site_now_A": 2.29, "V_to_that_A": 3.57, "over_the_lowest_form_eV": {"r²SCAN": 0.62}}], "lowest_form_over_the_lowest_state_of_V_here_eV": {"r²SCAN": 0.75, "PBEsol": 0.87, "RPBE": 0.68}, "main_hops": [{"hop": 1, "between_forms": ["D", "D"], "atoms_that_move_A": [["V", 2.1]], "V_at_the_top": {"height_A": 0.28, "neighbours_A": {"Cu": [2.41, 2.43, 2.46, 2.57, 2.58, 2.7, 2.7, 2.7, 2.71]}, "next_atom_beyond_those_A": 3.31, "Voronoi_volume_A3": 14.6, "Bader_charge_e": 1.02, "moment_muB": 2.34}, "top_over_its_two_ends_eV": {"r²SCAN": [0.13, 0.13]}, "top_over_the_lowest_form_eV": {"r²SCAN": 0.46}}, {"hop": 2, "between_forms": ["F", "one that isn't listed"], "atoms_that_move_A": [["Cu", 2.29]], "Cu_at_the_top": {"height_A": 2.45, "neighbours_A": {"Cu": [2.38, 2.4, 2.42, 2.52, 2.54, 2.7, 2.79, 2.87, 2.97], "V": [2.46]}, "next_atom_beyond_those_A": 3.08, "Voronoi_volume_A3": 13.6, "Bader_charge_e": -0.06, "moment_muB": 0.06}, "top_over_the_lowest_form_eV": {"r²SCAN": 0.58}}, {"hop": 3, "between_forms": ["F", "D"], "atoms_that_move_A": [["Cu", 2.08]], "Cu_at_the_top": {"height_A": 1.36, "neighbours_A": {"Cu": [2.35, 2.45, 2.47, 2.7, 2.72, 2.74, 2.87, 2.97], "V": [2.78]}, "next_atom_beyond_those_A": 3.04, "Voronoi_volume_A3": 14.9, "Bader_charge_e": 0.07, "moment_muB": 0.02}, "top_over_its_two_ends_eV": {"r²SCAN": [0.18, 0.32]}, "top_over_the_lowest_form_eV": {"r²SCAN": 0.65}}, {"hop": 4, "between_forms": ["E", "G"], "atoms_that_move_A": [["V", 2.1]], "V_at_the_top": {"height_A": 0.8, "neighbours_A": {"Cu": [2.31, 2.46, 2.46]}, "next_atom_beyond_those_A": 2.78, "Voronoi_volume_A3": 15.4, "Bader_charge_e": 1.05, "moment_muB": 2.46}, "top_over_its_two_ends_eV": {"r²SCAN": [0.31, 0.26]}, "top_over_the_lowest_form_eV": {"r²SCAN": 0.75}}, {"hop": 5, "between_forms": ["E", "one that isn't listed"], "atoms_that_move_A": [["Cu", 2.74]], "Cu_at_the_top": {"height_A": 1.5, "neighbours_A": {"Cu": [2.44, 2.44, 2.48, 2.48, 2.77, 2.77, 2.77, 2.78], "V": [2.6]}, "next_atom_beyond_those_A": 3.34, "Voronoi_volume_A3": 15.1, "Bader_charge_e": 0.01, "moment_muB": 0.05}, "top": "A saddle that converged only to 0.05 eV/Å.", "top_over_the_lowest_form_eV": {"r²SCAN": 0.89}}, {"hop": 6, "between_forms": ["one that isn't listed", "one that isn't listed"], "atoms_that_move_A": [["Cu", 2.32]], "Cu_at_the_top": {"height_A": 0.46, "neighbours_A": {"Cu": [2.31, 2.33, 2.33, 2.38, 2.51], "V": [2.54]}, "next_atom_beyond_those_A": 2.82, "Voronoi_volume_A3": 13.5, "Bader_charge_e": -0.05, "moment_muB": 0.05}, "top_over_the_lowest_form_eV": {"r²SCAN": 0.91}}, {"hop": 7, "between_forms": ["I", "one that isn't listed"], "atoms_that_move_A": [["Cu", 2.02]], "Cu_at_the_top": {"height_A": 1.09, "neighbours_A": {"Cu": [2.32, 2.37, 2.4, 2.45, 2.51, 2.67, 2.9], "V": [2.61]}, "next_atom_beyond_those_A": 3.08, "Voronoi_volume_A3": 14.2, "Bader_charge_e": -0.02, "moment_muB": 0.04}, "top_over_the_lowest_form_eV": {"r²SCAN": 0.93}}, {"hop": 8, "between_forms": ["H", "I"], "atoms_that_move_A": [["Cu", 2.46]], "Cu_at_the_top": {"height_A": 0.59, "neighbours_A": {"Cu": [2.32, 2.33, 2.42, 2.47, 2.6, 2.66, 2.67], "V": [2.59]}, "next_atom_beyond_those_A": 3.16, "Voronoi_volume_A3": 14.5, "Bader_charge_e": -0.02, "moment_muB": 0.04}, "top_over_its_two_ends_eV": {"r²SCAN": [0.45, 0.35]}, "top_over_the_lowest_form_eV": {"r²SCAN": 0.98}}], "lowest_route_along_[1-10]": {"hops_in_a_repeat": 5, "repeat_A": {"[1-10]": 2.53, "[11-1]": 0.0}, "highest_hop": 3, "migration_barrier_eV": {"r²SCAN": 0.65, "PBEsol": 0.6, "RPBE": 0.52}}, "lowest_route_along_[11-1]": {"hops_in_a_repeat": 18, "repeat_A": {"[1-10]": 0.0, "[11-1]": 6.19}, "highest_hop": 8, "migration_barrier_eV": {"r²SCAN": 0.98, "PBEsol": 0.95, "RPBE": 0.79}}}, {"defect": "V as an interstitial, or on a site beside an interstitial Cu atom", "searched": {"PET-MAD": {"starts": 193, "forms": 68, "paths": 1114}, "r²SCAN": {"forms": 14, "paths": 9, "further_tops_looked_at": 17}}, "forms": [{"form": "A", "V": {"height_A": 0.89, "neighbours_A": {"Cu": [2.5, 2.54, 2.56, 2.57, 2.57, 2.6, 2.61, 2.61, 2.88, 2.95, 2.96, 2.98, 2.98]}, "next_atom_beyond_those_A": 3.35, "Voronoi_volume_A3": 13.6, "from_the_nearest_Cu_site_A": 0.12, "Bader_charge_e": 1.04, "moment_muB": 2.34}, "Cu_atom_farthest_off_a_site": {"height_A": 0.1, "neighbours_A": {"Cu": [2.21, 2.21, 2.3, 2.34, 2.35, 2.45, 2.48, 2.48, 2.73, 2.79]}, "next_atom_beyond_those_A": 3.35, "Voronoi_volume_A3": 10.7, "from_the_nearest_Cu_site_A": 1.36}, "V_to_that_A": 4.17, "host_atoms_well_off_their_sites": 2, "over_the_lowest_form_eV": {"r²SCAN": 0.0}}, {"form": "B", "V": {"height_A": 0.55, "neighbours_A": {"Cu": [2.56, 2.57, 2.58, 2.59, 2.64, 2.65, 2.67, 2.67, 2.68, 2.7, 2.7, 2.74, 2.93]}, "next_atom_beyond_those_A": 3.5, "Voronoi_volume_A3": 13.2, "from_the_nearest_Cu_site_A": 0.5, "Bader_charge_e": 1.02, "moment_muB": 2.31}, "Cu_atom_farthest_off_a_site": {"height_A": 0.41, "neighbours_A": {"Cu": [2.43, 2.48, 2.48, 2.51, 2.51, 2.51, 2.52, 2.52, 2.58, 2.63], "V": [2.68]}, "next_atom_beyond_those_A": 3.42, "Voronoi_volume_A3": 12.0, "from_the_nearest_Cu_site_A": 1.29}, "V_to_that_A": 2.68, "host_atoms_well_off_their_sites": 6, "over_the_lowest_form_eV": {"r²SCAN": 0.06}}, {"form": "C", "V": {"height_A": 0.99, "neighbours_A": {"Cu": [2.56, 2.57, 2.57, 2.59, 2.6, 2.62, 2.65, 2.65, 2.65, 2.67, 2.76, 2.76]}, "next_atom_beyond_those_A": 3.43, "Voronoi_volume_A3": 13.3, "from_the_nearest_Cu_site_A": 0.54, "Bader_charge_e": 1.03, "moment_muB": 2.27}, "Cu_atom_farthest_off_a_site": {"height_A": 1.07, "neighbours_A": {"Cu": [2.21, 2.22, 2.35, 2.35, 2.36, 2.47, 2.52, 2.58, 2.86], "V": [2.57]}, "next_atom_beyond_those_A": 3.22, "Voronoi_volume_A3": 10.9, "from_the_nearest_Cu_site_A": 1.55}, "V_to_that_A": 2.57, "host_atoms_well_off_their_sites": 4, "over_the_lowest_form_eV": {"r²SCAN": 0.09}}, {"form": "D", "V": {"height_A": 1.1, "neighbours_A": {"Cu": [2.53, 2.55, 2.56, 2.59, 2.59, 2.62, 2.62, 2.63, 2.7, 2.76, 2.8, 3.04]}, "next_atom_beyond_those_A": 3.28, "Voronoi_volume_A3": 13.4, "from_the_nearest_Cu_site_A": 0.41, "Bader_charge_e": 1.05, "moment_muB": 2.31}, "Cu_atom_farthest_off_a_site": {"height_A": 1.09, "neighbours_A": {"Cu": [2.19, 2.26, 2.31, 2.35, 2.37, 2.4, 2.49, 2.59, 2.63, 2.69]}, "next_atom_beyond_those_A": 3.35, "Voronoi_volume_A3": 10.8, "from_the_nearest_Cu_site_A": 1.57}, "V_to_that_A": 4.56, "host_atoms_well_off_their_sites": 4, "over_the_lowest_form_eV": {"r²SCAN": 0.14}}, {"form": "E", "V": {"height_A": 0.08, "neighbours_A": {"Cu": [2.48, 2.54, 2.56, 2.58, 2.58, 2.58, 2.59, 2.59, 2.63, 2.68, 2.81, 2.87]}, "next_atom_beyond_those_A": 3.53, "Voronoi_volume_A3": 13.0, "from_the_nearest_Cu_site_A": 0.6, "Bader_charge_e": 1.02, "moment_muB": 2.25}, "Cu_atom_farthest_off_a_site": {"height_A": 1.11, "neighbours_A": {"Cu": [2.2, 2.24, 2.33, 2.36, 2.36, 2.48, 2.57, 2.61, 2.7], "V": [2.58]}, "next_atom_beyond_those_A": 3.35, "Voronoi_volume_A3": 11.0, "from_the_nearest_Cu_site_A": 1.56}, "V_to_that_A": 2.58, "host_atoms_well_off_their_sites": 4, "over_the_lowest_form_eV": {"r²SCAN": 0.22}}, {"form": "F", "V": {"height_A": 1.37, "neighbours_A": {"Cu": [2.39, 2.46, 2.49, 2.53, 2.54, 2.54, 2.56, 2.66, 2.66, 2.68, 2.8, 2.88]}, "next_atom_beyond_those_A": 3.44, "Voronoi_volume_A3": 12.5, "from_the_nearest_Cu_site_A": 0.53, "Bader_charge_e": 1.01, "moment_muB": 2.16}, "Cu_atom_farthest_off_a_site": {"height_A": 0.18, "neighbours_A": {"Cu": [2.2, 2.21, 2.32, 2.32, 2.52, 2.52, 2.57, 2.6], "V": [2.39]}, "next_atom_beyond_those_A": 2.92, "Voronoi_volume_A3": 11.0, "from_the_nearest_Cu_site_A": 1.31}, "V_to_that_A": 2.39, "host_atoms_well_off_their_sites": 2, "over_the_lowest_form_eV": {"r²SCAN": 0.34}}, {"form": "G", "V": {"height_A": 0.11, "neighbours_A": {"Cu": [2.21, 2.37, 2.37, 2.44, 2.49]}, "next_atom_beyond_those_A": 2.79, "Voronoi_volume_A3": 12.5, "from_the_nearest_Cu_site_A": 1.0, "Bader_charge_e": 1.03, "moment_muB": 2.08}, "Cu_atom_farthest_off_a_site": {"height_A": 2.03, "neighbours_A": {"V": [2.21], "Cu": [2.25, 2.26, 2.31, 2.52, 2.53, 2.54, 2.57, 2.57, 2.6]}, "next_atom_beyond_those_A": 3.11, "Voronoi_volume_A3": 10.7, "from_the_nearest_Cu_site_A": 1.24}, "V_to_that_A": 2.21, "host_atoms_well_off_their_sites": 1, "over_the_lowest_form_eV": {"r²SCAN": 0.82}}], "lowest_form_over_the_lowest_state_of_V_here_eV": {"r²SCAN": 1.15, "PBEsol": 1.29, "RPBE": 1.05}, "main_hops": [{"hop": 1, "between_forms": ["F", "F"], "atoms_that_move_A": [["V", 2.44], ["Cu", 2.19], ["Cu", 2.19]], "V_at_the_top": {"height_A": 1.25, "neighbours_A": {"Cu": [2.37, 2.37, 2.38, 2.44, 2.47]}, "next_atom_beyond_those_A": 2.87, "Voronoi_volume_A3": 13.9, "Bader_charge_e": 1.05, "moment_muB": 2.22}, "top_over_its_two_ends_eV": {"r²SCAN": [0.36, 0.36]}, "top_over_the_lowest_form_eV": {"r²SCAN": 0.7}}, {"hop": 2, "between_forms": ["D", "D"], "atoms_that_move_A": [["Cu", 2.38], ["Cu", 2.38]], "Cu_at_the_top": {"height_A": 1.46, "neighbours_A": {"Cu": [2.23, 2.28, 2.33, 2.39, 2.42, 2.45, 2.46, 2.46, 2.58]}, "next_atom_beyond_those_A": 3.29, "Voronoi_volume_A3": 11.4, "Bader_charge_e": -0.05, "moment_muB": 0.0}, "top_over_its_two_ends_eV": {"r²SCAN": [0.64, 0.64]}, "top_over_the_lowest_form_eV": {"r²SCAN": 0.79}}, {"hop": 3, "between_forms": ["one that isn't listed", "one that isn't listed"], "atoms_that_move_A": [["Cu", 2.12], ["V", 1.53], ["Cu", 1.02]], "V_at_the_top": {"height_A": 0.82, "neighbours_A": {"Cu": [2.27, 2.34, 2.41, 2.44, 2.47, 2.64, 2.67, 2.78, 2.81]}, "next_atom_beyond_those_A": 2.91, "Voronoi_volume_A3": 12.8, "Bader_charge_e": 1.04, "moment_muB": 2.05}, "top_over_the_lowest_form_eV": {"r²SCAN": 0.87}}, {"hop": 4, "between_forms": ["C", "G"], "atoms_that_move_A": [["Cu", 2.03], ["V", 1.47], ["Cu", 1.03]], "V_at_the_top": {"height_A": 0.37, "neighbours_A": {"Cu": [2.27, 2.34, 2.41, 2.44, 2.47, 2.64, 2.67, 2.78, 2.82]}, "next_atom_beyond_those_A": 2.9, "Voronoi_volume_A3": 12.8, "Bader_charge_e": 1.04, "moment_muB": 2.05}, "top_over_its_two_ends_eV": {"r²SCAN": [0.79, 0.06]}, "top_over_the_lowest_form_eV": {"r²SCAN": 0.88}}, {"hop": 5, "between_forms": ["one that isn't listed", "one that isn't listed"], "atoms_that_move_A": [["Cu", 2.08], ["V", 1.56], ["Cu", 0.94]], "V_at_the_top": {"height_A": 1.24, "neighbours_A": {"Cu": [2.23, 2.34, 2.44, 2.45, 2.52, 2.62, 2.63, 2.73, 2.77]}, "next_atom_beyond_those_A": 2.88, "Voronoi_volume_A3": 12.4, "Bader_charge_e": 0.99, "moment_muB": 2.11}, "top_over_the_lowest_form_eV": {"r²SCAN": 0.93}}, {"hop": 6, "between_forms": ["E", "G"], "atoms_that_move_A": [["V", 3.07], ["Cu", 2.42], ["Cu", 1.18], ["Cu", 0.96]], "V_at_the_top": {"height_A": 0.23, "neighbours_A": {"Cu": [2.24, 2.34, 2.35, 2.46, 2.46, 2.49, 2.49, 2.53, 2.89, 2.9, 2.9]}, "next_atom_beyond_those_A": 3.43, "Voronoi_volume_A3": 11.6, "Bader_charge_e": 0.94, "moment_muB": 1.9}, "top_over_its_two_ends_eV": {"r²SCAN": [0.73, 0.13]}, "top_over_the_lowest_form_eV": {"r²SCAN": 0.95}}], "lowest_route_along_[1-10]": {"hops_in_a_repeat": 6, "repeat_A": {"[1-10]": 2.53, "[11-1]": 0.0}, "highest_hop": 2, "migration_barrier_eV": {"r²SCAN": 0.79, "PBEsol": 0.77, "RPBE": 0.65}}, "lowest_route_along_[11-1]": {"hops_in_a_repeat": 6, "repeat_A": {"[1-10]": 2.53, "[11-1]": 6.19}, "highest_hop": 6, "migration_barrier_eV": {"r²SCAN": 0.95, "PBEsol": 0.86, "RPBE": 0.78}}}], "result": {"in the perfect crystal": {"carried_in_r²SCAN_by": "V in place of Cu, with one Cu vacancy", "activation_energy_eV": {"r²SCAN": 1.91, "PBEsol": 2.03, "RPBE": 1.66}}, "along [1-10]": {"carried_in_r²SCAN_by": "V in place of Cu, with one Cu vacancy", "activation_energy_eV": {"r²SCAN": 1.4, "PBEsol": 1.47, "RPBE": 1.19}}, "along [11-1]": {"carried_in_r²SCAN_by": "V in place of Cu, with one Cu vacancy", "activation_energy_eV": {"r²SCAN": 1.73, "PBEsol": 1.82, "RPBE": 1.47}}, "segregation_energy_eV_negative_if_bound": {"r²SCAN": -0.16, "PBEsol": -0.13, "RPBE": -0.12}, "easiest_top_over_the_lowest_state_in_the_perfect_crystal_eV": {"r²SCAN": 1.23, "PBEsol": 1.34, "RPBE": 1.08}, "easiest_direction_less_the_perfect_crystal_eV": {"r²SCAN": -0.51, "PBEsol": -0.57, "RPBE": -0.46}, "agreement": "The methods agree on the sign. In r²SCAN, PBEsol and RPBE the activation energy is lower along the boundary. They span 0.11 eV, or 19% of the largest.", "with_the_segregation_energy_counted": {"about": "That difference plus the segregation energy is the change in the activation energy of the flux of V, while it's dilute and in equilibrium with the perfect crystal. A strongly bound one soon fills its sites, and then gains less.", "easiest_direction_less_the_perfect_crystal_eV": {"r²SCAN": -0.67, "PBEsol": -0.69, "RPBE": -0.58}, "agreement": "The methods agree on the sign. In r²SCAN, PBEsol and RPBE that flux has a lower activation energy along the boundary. They span 0.11 eV, or 16% of the largest."}, "log10_rates": {"about": "The common logarithm of (kT/h) exp(−E/kT), per second, with that activation energy as E. The prefactor is assumed, and entropies and correlation are left out, so it may be off by a few powers of ten.", "at_100_C": {"easiest direction": {"r²SCAN": -6.0, "PBEsol": -7.0, "RPBE": -3.2, "spread": 3.8}, "perfect crystal": {"r²SCAN": -12.9, "PBEsol": -14.5, "RPBE": -9.5, "spread": 5.0}}, "at_400_C": {"easiest direction": {"r²SCAN": 2.7, "PBEsol": 2.1, "RPBE": 4.2, "spread": 2.1}, "perfect crystal": {"r²SCAN": -1.2, "PBEsol": -2.1, "RPBE": 0.7, "spread": 2.8}}}}, "structures": {"of": "V in place of Cu, with one Cu vacancy, at the boundary, relaxed in r²SCAN", "cell_A": [[5.0567, 6.1932, 0.0], [-5.0567, 6.1932, 0.0], [0.0, 0.0, 42.5377]], "boundary_at_z_A": 21.27, "symbols": "Cu Cu Cu Cu Cu Cu Cu Cu Cu Cu Cu Cu Cu Cu Cu Cu Cu Cu Cu Cu Cu Cu Cu Cu Cu Cu Cu Cu Cu Cu Cu Cu Cu Cu Cu Cu Cu Cu Cu Cu Cu Cu Cu Cu Cu Cu Cu Cu Cu Cu Cu Cu Cu Cu Cu Cu Cu Cu Cu Cu Cu Cu Cu Cu Cu Cu Cu Cu Cu Cu Cu Cu Cu Cu Cu Cu Cu Cu Cu Cu Cu Cu Cu Cu Cu Cu Cu Cu Cu Cu Cu Cu Cu Cu Cu Cu Cu Cu Cu Cu Cu Cu Cu Cu Cu Cu Cu Cu Cu Cu Cu Cu Cu Cu Cu Cu Cu Cu Cu Cu Cu Cu Cu Cu Cu Cu Cu Cu Cu Cu Cu Cu Cu Cu Cu Cu Cu Cu Cu Cu Cu Cu Cu Cu Cu Cu Cu Cu Cu Cu Cu Cu Cu Cu Cu Cu Cu Cu Cu Cu Cu Cu Cu Cu Cu Cu Cu Cu Cu Cu Cu Cu Cu Cu Cu Cu Cu Cu Cu Cu Cu Cu Cu Cu Cu Cu Cu Cu Cu Cu Cu Cu Cu Cu Cu Cu Cu Cu Cu Cu Cu Cu Cu Cu Cu Cu Cu Cu Cu Cu Cu Cu Cu Cu Cu Cu Cu Cu Cu Cu Cu Cu Cu Cu Cu Cu Cu Cu Cu Cu V", "lowest_form_A": [[-1.26, 10.34, 0.87], [-2.53, 6.25, 0.92], [-2.53, 9.82, 40.98], [-1.26, 11.95, 41.42], [-1.26, 8.12, 42.4], [1.26, 4.15, 0.87], [0.0, 0.06, 0.92], [0.0, 3.63, 40.98], [1.26, 5.76, 41.42], [1.26, 1.93, 42.4], [1.26, 10.34, 0.87], [0.0, 6.25, 0.92], [0.0, 9.82, 40.98], [1.26, 11.95, 41.42], [1.26, 8.12, 42.4], [3.79, 10.34, 0.87], [2.53, 6.25, 0.92], [2.53, 9.82, 40.98], [3.79, 11.95, 41.42], [3.79, 8.12, 42.4], [-2.52, 8.52, 2.03], [-1.26, 6.57, 2.96], [-2.52, 10.68, 3.25], [-1.26, 8.71, 4.22], [-2.52, 6.65, 5.04], [-1.26, 10.78, 5.57], [-2.52, 8.74, 6.41], [-1.26, 6.67, 7.17], [-2.52, 10.8, 7.82], [-1.25, 8.75, 8.6], [-2.52, 6.68, 9.34], [-1.25, 10.81, 10.03], [-2.52, 8.75, 10.79], [-1.25, 6.69, 11.52], [-2.52, 10.82, 12.23], [-1.25, 8.75, 12.99], [-2.52, 6.69, 13.71], [-1.25, 10.82, 14.42], [-2.52, 8.76, 15.19], [-1.25, 6.7, 15.89], [-2.51, 10.82, 16.6], [-1.25, 8.77, 17.42], [-2.52, 6.72, 18.06], [-1.25, 10.83, 18.77], [-2.51, 8.82, 19.72], [-1.26, 6.67, 20.17], [-1.22, 10.54, 21.16], [-1.26, 8.28, 22.1], [-2.52, 12.38, 22.21], [-2.52, 10.07, 23.28], [-1.3, 11.99, 24.24], [-1.29, 9.85, 25.47], [-2.54, 11.91, 26.3], [-1.3, 7.78, 26.83], [-2.55, 9.83, 27.66], [-1.26, 11.91, 28.4], [-2.55, 7.78, 29.08], [-1.28, 9.84, 29.84], [-2.54, 11.91, 30.58], [-1.27, 7.78, 31.28], [-2.54, 9.84, 32.04], [-1.27, 11.91, 32.76], [-2.54, 7.78, 33.48], [-1.27, 9.85, 34.23], [-2.54, 11.91, 34.95], [-1.27, 7.79, 35.67], [-2.53, 9.85, 36.44], [-1.27, 11.91, 37.14], [-2.53, 7.79, 37.84], [-1.27, 9.86, 38.67], [-2.53, 11.91, 39.3], [-1.27, 7.8, 40.01], [0.0, 2.33, 2.03], [1.27, 0.38, 2.96], [0.01, 4.49, 3.25], [1.27, 2.52, 4.22], [0.01, 0.46, 5.04], [1.27, 4.59, 5.58], [0.01, 2.55, 6.41], [1.27, 0.48, 7.17], [0.01, 4.61, 7.82], [1.27, 2.56, 8.6], [0.01, 0.49, 9.34], [1.27, 4.62, 10.03], [0.01, 2.56, 10.79], [1.27, 0.49, 11.52], [0.01, 4.62, 12.23], [1.27, 2.56, 12.99], [0.01, 0.5, 13.71], [1.27, 4.63, 14.42], [0.01, 2.56, 15.19], [1.27, 0.51, 15.89], [0.01, 4.63, 16.6], [1.28, 2.57, 17.42], [0.02, 0.52, 18.06], [1.28, 4.64, 18.75], [0.02, 2.61, 19.72], [1.28, 0.46, 20.19], [1.28, 4.35, 21.13], [1.27, 2.1, 22.04], [0.01, 6.18, 22.22], [0.03, 3.84, 23.3], [1.26, 5.8, 24.24], [-0.1, 1.67, 24.52], [1.23, 3.66, 25.49], [-0.02, 5.73, 26.31], [1.23, 1.6, 26.85], [-0.02, 3.64, 27.68], [1.25, 5.72, 28.42], [-0.02, 1.59, 29.09], [1.25, 3.64, 29.85], [-0.02, 5.72, 30.58], [1.25, 1.58, 31.29], [-0.01, 3.65, 32.04], [1.25, 5.72, 32.76], [-0.01, 1.59, 33.48], [1.26, 3.65, 34.23], [-0.01, 5.72, 34.95], [1.26, 1.59, 35.67], [-0.01, 3.66, 36.44], [1.26, 5.72, 37.14], [-0.0, 1.6, 37.85], [1.26, 3.66, 38.67], [-0.0, 5.71, 39.3], [1.26, 1.6, 40.01], [0.0, 8.52, 2.03], [1.27, 6.57, 2.96], [0.01, 10.68, 3.25], [1.27, 8.71, 4.22], [0.01, 6.65, 5.04], [1.27, 10.78, 5.57], [0.01, 8.74, 6.41], [1.27, 6.67, 7.17], [0.01, 10.8, 7.82], [1.27, 8.75, 8.6], [0.01, 6.68, 9.34], [1.27, 10.81, 10.03], [0.01, 8.75, 10.79], [1.27, 6.69, 11.52], [0.01, 10.82, 12.23], [1.27, 8.75, 12.99], [0.01, 6.69, 13.71], [1.27, 10.82, 14.42], [0.01, 8.76, 15.2], [1.28, 6.7, 15.9], [0.01, 10.82, 16.6], [1.28, 8.76, 17.43], [0.01, 6.71, 18.06], [1.28, 10.82, 18.76], [0.01, 8.8, 19.73], [1.28, 6.68, 20.18], [1.27, 10.52, 21.16], [1.26, 8.29, 22.14], [0.08, 12.38, 22.35], [0.01, 10.1, 23.32], [-0.03, 7.9, 24.49], [1.24, 9.89, 25.45], [0.04, 11.94, 26.2], [1.25, 7.8, 26.81], [-0.02, 9.85, 27.63], [1.25, 11.91, 28.39], [-0.02, 7.78, 29.06], [1.25, 9.84, 29.83], [-0.01, 11.91, 30.58], [1.25, 7.78, 31.28], [-0.01, 9.84, 32.03], [1.25, 11.91, 32.77], [-0.01, 7.78, 33.48], [1.25, 9.85, 34.23], [-0.01, 11.91, 34.95], [1.26, 7.79, 35.67], [-0.0, 9.85, 36.44], [1.26, 11.91, 37.14], [-0.0, 7.79, 37.85], [1.26, 9.85, 38.67], [-0.0, 11.91, 39.3], [1.26, 7.8, 40.01], [2.53, 8.52, 2.03], [3.8, 6.57, 2.96], [2.54, 10.68, 3.25], [3.8, 8.71, 4.22], [2.54, 6.65, 5.04], [3.8, 10.78, 5.57], [2.54, 8.74, 6.41], [3.8, 6.67, 7.17], [2.54, 10.8, 7.82], [3.8, 8.75, 8.6], [2.54, 6.68, 9.34], [3.8, 10.81, 10.04], [2.54, 8.75, 10.79], [3.8, 6.69, 11.52], [2.54, 10.82, 12.23], [3.8, 8.75, 12.99], [2.54, 6.69, 13.71], [3.8, 10.82, 14.42], [2.54, 8.76, 15.19], [3.81, 6.7, 15.89], [2.54, 10.82, 16.6], [3.8, 8.76, 17.42], [2.55, 6.71, 18.07], [3.8, 10.83, 18.76], [2.54, 8.8, 19.74], [3.83, 6.68, 20.2], [3.8, 10.51, 21.16], [3.8, 8.27, 22.14], [2.53, 12.36, 22.26], [2.5, 10.11, 23.32], [3.84, 11.94, 24.23], [2.48, 7.91, 24.48], [3.76, 9.85, 25.49], [2.49, 11.91, 26.23], [3.78, 7.78, 26.83], [2.5, 9.83, 27.65], [3.76, 11.91, 28.42], [2.52, 7.77, 29.06], [3.77, 9.84, 29.85], [2.51, 11.91, 30.58], [3.78, 7.78, 31.29], [2.51, 9.84, 32.03], [3.78, 11.91, 32.76], [2.52, 7.78, 33.48], [3.78, 9.85, 34.23], [2.52, 11.91, 34.96], [3.79, 7.79, 35.67], [2.52, 9.85, 36.44], [3.79, 11.91, 37.14], [2.52, 7.79, 37.84], [3.79, 9.86, 38.67], [2.53, 11.91, 39.3], [3.79, 7.8, 40.01], [-2.67, 7.74, 24.44]], "top_of_the_easiest_route_A": [[-1.26, 10.34, 0.87], [-2.53, 6.25, 0.92], [-2.53, 9.82, 40.98], [-1.26, 11.95, 41.42], [-1.26, 8.12, 42.4], [1.26, 4.15, 0.87], [0.0, 0.06, 0.92], [0.0, 3.63, 40.98], [1.26, 5.76, 41.42], [1.26, 1.93, 42.4], [1.26, 10.34, 0.87], [0.0, 6.25, 0.92], [0.0, 9.82, 40.98], [1.26, 11.95, 41.42], [1.26, 8.12, 42.4], [3.79, 10.34, 0.87], [2.53, 6.25, 0.92], [2.53, 9.82, 40.98], [3.79, 11.95, 41.42], [3.79, 8.12, 42.4], [-2.53, 8.52, 2.03], [-1.26, 6.57, 2.96], [-2.53, 10.68, 3.25], [-1.26, 8.7, 4.22], [-2.53, 6.65, 5.03], [-1.27, 10.77, 5.57], [-2.53, 8.74, 6.4], [-1.27, 6.66, 7.16], [-2.54, 10.79, 7.81], [-1.27, 8.74, 8.59], [-2.54, 6.67, 9.32], [-1.28, 10.8, 10.02], [-2.54, 8.73, 10.78], [-1.28, 6.67, 11.5], [-2.55, 10.8, 12.22], [-1.29, 8.73, 12.97], [-2.55, 6.67, 13.7], [-1.29, 10.79, 14.4], [-2.56, 8.73, 15.18], [-1.27, 6.66, 15.87], [-2.58, 10.8, 16.57], [-1.29, 8.71, 17.35], [-2.54, 6.65, 18.02], [-1.4, 10.78, 18.69], [-2.55, 8.67, 19.6], [-1.25, 6.65, 20.15], [-1.25, 8.13, 22.37], [-2.57, 12.28, 22.14], [-2.55, 10.06, 23.36], [-1.27, 12.06, 24.18], [-2.54, 7.93, 24.61], [-1.26, 9.94, 25.52], [-2.53, 12.01, 26.28], [-1.26, 7.88, 26.89], [-2.53, 9.92, 27.69], [-1.26, 11.98, 28.43], [-2.52, 7.85, 29.1], [-1.26, 9.9, 29.87], [-2.52, 11.97, 30.6], [-1.26, 7.84, 31.31], [-2.52, 9.89, 32.05], [-1.26, 11.95, 32.78], [-2.52, 7.82, 33.49], [-1.26, 9.88, 34.25], [-2.52, 11.94, 34.97], [-1.26, 7.82, 35.68], [-2.52, 9.88, 36.45], [-1.26, 11.93, 37.14], [-2.52, 7.81, 37.85], [-1.26, 9.87, 38.68], [-2.52, 11.92, 39.3], [-1.26, 7.8, 40.01], [0.0, 2.32, 2.03], [1.26, 0.38, 2.96], [0.0, 4.48, 3.25], [1.26, 2.51, 4.21], [-0.0, 0.45, 5.03], [1.26, 4.58, 5.57], [-0.0, 2.54, 6.4], [1.26, 0.47, 7.16], [-0.01, 4.6, 7.81], [1.25, 2.54, 8.59], [-0.01, 0.47, 9.32], [1.25, 4.6, 10.02], [-0.01, 2.54, 10.78], [1.25, 0.48, 11.51], [-0.02, 4.6, 12.21], [1.25, 2.54, 12.98], [-0.02, 0.48, 13.7], [1.24, 4.6, 14.4], [-0.02, 2.54, 15.19], [1.24, 0.48, 15.88], [-0.01, 4.6, 16.6], [1.23, 2.59, 17.44], [-0.04, 0.48, 18.02], [-0.03, 2.5, 19.67], [1.24, 0.4, 20.12], [1.24, 4.58, 19.91], [1.32, 2.24, 21.88], [0.06, 6.02, 22.08], [0.03, 3.86, 23.28], [1.26, 5.88, 24.19], [0.01, 1.75, 24.54], [1.25, 3.75, 25.51], [0.0, 5.82, 26.28], [1.27, 1.68, 26.86], [0.0, 3.73, 27.68], [1.27, 5.79, 28.43], [0.01, 1.66, 29.09], [1.27, 3.71, 29.87], [0.01, 5.78, 30.6], [1.27, 1.64, 31.3], [0.01, 3.7, 32.06], [1.27, 5.76, 32.78], [0.01, 1.63, 33.49], [1.27, 3.69, 34.25], [0.01, 5.75, 34.97], [1.27, 1.62, 35.68], [0.0, 3.68, 36.45], [1.27, 5.74, 37.14], [0.01, 1.62, 37.85], [1.27, 3.67, 38.68], [0.0, 5.72, 39.3], [1.27, 1.61, 40.01], [0.0, 8.52, 2.03], [1.26, 6.57, 2.96], [0.0, 10.68, 3.25], [1.26, 8.7, 4.22], [-0.0, 6.65, 5.03], [1.26, 10.78, 5.57], [-0.0, 8.74, 6.4], [1.26, 6.66, 7.16], [-0.01, 10.79, 7.81], [1.26, 8.74, 8.59], [-0.01, 6.67, 9.32], [1.25, 10.8, 10.02], [-0.01, 8.74, 10.78], [1.25, 6.67, 11.5], [-0.02, 10.8, 12.22], [1.25, 8.74, 12.96], [-0.02, 6.67, 13.68], [1.25, 10.8, 14.41], [-0.02, 8.73, 15.16], [1.24, 6.67, 15.86], [-0.03, 10.79, 16.57], [1.25, 8.72, 17.37], [0.01, 6.65, 18.05], [1.21, 10.79, 18.73], [-0.04, 8.81, 19.58], [1.27, 6.92, 20.18], [1.28, 10.39, 21.15], [1.24, 8.2, 22.34], [0.02, 12.36, 22.16], [0.01, 10.09, 23.34], [1.28, 12.04, 24.2], [0.01, 7.95, 24.65], [1.29, 9.94, 25.51], [0.0, 12.01, 26.28], [1.27, 7.87, 26.88], [0.01, 9.92, 27.68], [1.27, 11.99, 28.42], [0.01, 7.85, 29.11], [1.27, 9.91, 29.86], [0.01, 11.97, 30.6], [1.27, 7.84, 31.3], [0.01, 9.89, 32.05], [1.27, 11.96, 32.78], [0.01, 7.82, 33.49], [1.27, 9.88, 34.25], [0.01, 11.94, 34.96], [1.27, 7.82, 35.68], [0.0, 9.88, 36.45], [1.27, 11.93, 37.14], [0.01, 7.81, 37.85], [1.27, 9.87, 38.68], [0.0, 11.92, 39.3], [1.27, 7.8, 40.01], [2.53, 8.52, 2.03], [3.79, 6.57, 2.96], [2.53, 10.68, 3.25], [3.79, 8.7, 4.21], [2.53, 6.65, 5.03], [3.79, 10.77, 5.57], [2.52, 8.74, 6.4], [3.79, 6.66, 7.16], [2.52, 10.79, 7.81], [3.78, 8.74, 8.59], [2.52, 6.67, 9.32], [3.78, 10.8, 10.02], [2.52, 8.74, 10.78], [3.78, 6.67, 11.5], [2.51, 10.8, 12.22], [3.78, 8.73, 12.97], [2.51, 6.67, 13.68], [3.77, 10.8, 14.4], [2.51, 8.73, 15.16], [3.76, 6.66, 15.87], [2.51, 10.79, 16.59], [3.77, 8.73, 17.39], [2.48, 6.66, 18.04], [3.85, 10.8, 18.74], [2.55, 8.85, 19.63], [3.75, 6.62, 20.14], [3.87, 10.41, 21.11], [3.78, 8.21, 22.17], [2.51, 12.31, 22.13], [2.56, 10.09, 23.3], [3.82, 12.07, 24.15], [2.54, 7.95, 24.59], [3.81, 9.95, 25.48], [2.55, 12.01, 26.28], [3.8, 7.88, 26.86], [2.54, 9.92, 27.68], [3.8, 11.98, 28.43], [2.54, 7.85, 29.1], [3.8, 9.9, 29.87], [2.54, 11.97, 30.6], [3.8, 7.84, 31.3], [2.53, 9.89, 32.06], [3.8, 11.95, 32.78], [2.54, 7.82, 33.49], [3.8, 9.88, 34.25], [2.53, 11.94, 34.97], [3.8, 7.82, 35.68], [2.53, 9.88, 36.45], [3.8, 11.93, 37.14], [2.54, 7.81, 37.85], [3.8, 9.87, 38.68], [2.53, 11.92, 39.31], [3.8, 7.8, 40.01], [-1.35, 10.36, 21.13]]}, "notes_on_the_results": {"doubts": ["For V as an interstitial, or on a site beside an interstitial Cu atom, at the boundary: at its highest point along [1-10] the two sides have sheared by 0.5 Å, which one defect couldn't do to a wide boundary, so that barrier may depend on the cell's width.", "For V as an interstitial, or on a site beside an interstitial Cu atom, at the boundary: its highest hop along [11-1] moves 4 atoms at once, by 7.6 Å in all, in a cell only 8.0 Å wide, so its barrier may depend on that width."]}, "run_times": ["search for forms and paths on the learned potential PET-MAD, 24 runs (107 to 233 atoms): 1 to 7,145 s each on 8 vCPUs (AMD EPYC, AMD EPYC 9755, Intel Xeon).", "search for forms and paths on the learned potential PET-MAD, 2 runs (231 to 233 atoms): 4,762 to 12,926 s each on 16 vCPUs (AMD EPYC 9755).", "force constants on the learned potential PET-MAD, from which DFT's optimiser starts, 61 runs (231 to 233 atoms): 73 to 303 s each on 8 vCPUs (AMD EPYC 9755).", "r²SCAN relaxations of forms, paths and saddles in the DFT code, 68 runs (231 to 233 atoms): 32 to 673 s each on one H100.", "r²SCAN single point, with a search for lower electronic states, in the DFT code, 40 runs (107 to 233 atoms): 31 to 114 s each on one H100.", "PBEsol stresses of the perfect crystal, for its lattice, in the DFT code (1 atoms): 4 s on 16 vCPUs (AMD EPYC).", "PBEsol single point, with a search for lower electronic states, in the DFT code, 16 runs (107 to 233 atoms): 20 to 57 s each on one H100.", "RPBE stresses of the perfect crystal, for its lattice, in the DFT code (1 atoms): 5 s on 16 vCPUs (AMD EPYC).", "RPBE single point, with a search for lower electronic states, in the DFT code, 16 runs (107 to 233 atoms): 22 to 60 s each on one H100.", "r²SCAN single point, with a search for lower electronic states, in the DFT code (232 atoms): 110 s on one H200.", "PBEsol single point, with a search for lower electronic states, in the DFT code (232 atoms): 45 s on one H200.", "RPBE single point, with a search for lower electronic states, in the DFT code (232 atoms): 41 s on one H200.", "r²SCAN relaxations of forms, paths and saddles in the DFT code, 17 runs (107 to 108 atoms): 295 to 1,580 s each on 8 vCPUs (AMD EPYC 9755).", "r²SCAN single point, with a search for lower electronic states, in the DFT code (108 atoms): 371 s on 16 vCPUs (AMD EPYC).", "PBEsol single point, with a search for lower electronic states, in the DFT code (108 atoms): 311 s on 8 vCPUs (AMD EPYC).", "RPBE single point, with a search for lower electronic states, in the DFT code (108 atoms): 339 s on 8 vCPUs (AMD EPYC)."]}